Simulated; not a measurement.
{"formula": "Sr2NiIrO6", "space_group": "Fm-3m", "property": "relaxed structure and formation energy", "method": {"name": "r²SCAN+U (U = 2.4 eV on Ni)", "program": "dft", "known_error": "On oxides and halides with a U in our tests, it missed measured formation enthalpies by 0.03 eV per atom and volumes by 1% on average. Its competing phases and elements may have used any of our builds. Put on one zero, their energies agreed within 0.13 meV per atom in nine of ten, but about one magnetic run in fifty ended in another state."}, "notes": ["A learned potential took the relaxation's first steps, and DFT finished it. No distortion of lower symmetry was looked for, except any that an order of spins or orbitals brings, so the crystal may be unstable against one.", "The values with spin–orbit coupling rest on a further run, with no atom moved and the spins started along c. All the others leave it out.", "The hull is built from a list of measured and predicted phases of these elements, in the same method. Most of those were relaxed by a learned potential and then loosely by DFT, which in a few left the potential's cell as it was.", "The energies of the metals with a U, and of O₂, F₂ and Cl₂, each have a shift that is fitted to measured formation enthalpies.", "The formation energy is relative to fcc Sr (ferromagnetic in r²SCAN, unlike the real metal; the moments lower that metal by about 8 meV per Sr atom), Ni's fitted energy, fcc Ir and O₂'s fitted energy.", "Its gap is called direct or indirect in the zone of the magnetic cell, which is 4 times as large as the crystal's primitive cell and folds its bands.", "The magnetic orders were compared without spin–orbit coupling, which is strong on Ir, and can change which is lowest.", "r²SCAN+U can choose the wrong magnetic order, or give one to a crystal that really has none."], "caution": "Some of these results are doubtful; see the notes after them.", "structure": {"cell": {"a": 7.871}, "sites": [["Sr", "8c", 0.25, 0.25, 0.25], ["Ni", "4a", 0, 0, 0], ["Ir", "4b", 0.5, 0.5, 0.5], ["O", "24e", 0.2562, 0, 0]], "relaxed_in": "r²SCAN+U (U = 2.4 eV on Ni)", "before_relaxation": {"source": "a calculated one from the Open Quantum Materials Database", "space_group": "Fm-3m", "cell": {"a": 7.873}, "sites": [["Sr", "8c", 0.25, 0.25, 0.25], ["Ni", "4a", 0, 0, 0], ["Ir", "4b", 0.5, 0.5, 0.5], ["O", "24e", 0.2543, 0, 0]]}}, "values": {"formation_energy_eV_per_atom": -2.003, "energy_above_hull_meV_per_atom": 8, "band_gap_eV": 0.64, "gap_is_direct": false, "least_direct_gap_eV": 0.73, "density_g_per_cm3": 7.11, "volume_Å3_per_atom": 12.19, "magnetic_order": "antiferromagnetic", "kind_of_order_is_decided_in_this_method": true, "net_moment_μB_per_formula_unit": 0.0, "formation_energy_with_spin_orbit_eV_per_atom": -2.011, "band_gap_with_spin_orbit_eV": 0.63, "dimensions_of_bonding": 3, "is_polar": false, "nearest_neighbours_Å": {"Ir–O": 1.92, "Ni–O": 2.02, "Sr–O": 2.78}, "neighbours": {"Sr": "12 O at 2.78 Å [SrO₁₂ cuboctahedron]", "Ni": "6 O at 2.02 Å [NiO₆ octahedron]", "Ir": "6 O at 1.92 Å [IrO₆ octahedron]", "O": "1 Ir at 1.92 Å, 1 Ni at 2.02 Å (Ir–O–Ni 180°) and 4 Sr at 2.78 Å"}, "shortest_distances_of_other_pairs_Å": {"Sr–Ni": 3.41, "Sr–Ir": 3.41, "Sr–Sr": 3.94, "Ni–Ir": 3.94}, "lowest_mixture_of_other_formulas": [{"formula": "Sr7Ir4O19", "space_group": "C2/m", "share_of_atoms": 0.6, "formation_energy_eV_per_atom": -2.081, "structure_is_by_analogy": true}, {"formula": "NiO", "space_group": "Fm-3m", "share_of_atoms": 0.2, "formation_energy_eV_per_atom": -1.234, "structure_is_from": "the Materials Project"}, {"formula": "Sr3IrO6", "space_group": "P1", "share_of_atoms": 0.2, "formation_energy_eV_per_atom": -2.394, "structure_is_by_analogy": true}], "energy_above_that_mixture_meV_per_atom": -29}, "notes_on_the_results": {"notes": ["Through its 12 O, Sr shares faces with 6 Sr, 4 Ni and 4 Ir, and corners with 12 Sr. Through its 6 O, Ni shares faces with 8 Sr, and corners with 6 Ir. Through its 6 O, Ir shares faces with 8 Sr, and corners with 6 Ni.", "The crystal lies 8 meV per atom above another structure of this formula, one from the Materials Project in space group I4/m. That structure has a formation energy of −2.012 eV per atom and 12.2 Å³ per atom, and is listed with 10 atoms in its primitive cell. On its own mesh of k-points, that structure's gap is 0.8 eV in r²SCAN+U (a full calculation may find another magnetic order, and a gap that differs by about 1 eV). The Materials Project or the COD lists a sample in that space group.", "In its magnetic order, a distortion shifts atoms by up to 0.01 Å, which is averaged out in the structure that is given.", "Occupations of the d shells' natural orbitals, out of 1 for each spin, with U = 2.4 eV on Ni: Ni, majority 1.00 × 3, 0.98 × 2 and minority 0.98 × 3, 0.14 × 2.", "The crystal has moments on Ir, which has no U, and in our tests on such compounds the gap in r²SCAN+U was typically a third of HSE06's."]}, "run_times": {"relaxation_and_ground_state": ["The learned potential PET-OMat, first guess at the structure, which DFT may not use (10 atoms): 10 s on 4 vCPUs (AMD EPYC).", "r²SCAN+U single point, 12 runs: from 6 s (10 atoms, 5×5×5 k-mesh, light settings) to 30 s (40 atoms, 32 k-points, spin-polarised, light settings) on 4 vCPUs (AMD EPYC), summing to 2.7 min.", "r²SCAN+U single point, 4 runs (spin-polarised): from 10 s (40 atoms, 32 k-points, light settings) to 31 s (40 atoms, 128 k-points) on 16 vCPUs (AMD EPYC), summing to 71 s.", "r²SCAN+U relaxation (10 atoms, 6×6×6 k-mesh, spin-polarised, 5 steps): 14 s on 4 vCPUs (AMD EPYC).", "r²SCAN+U relaxation, 3 runs (spin-polarised, 5 steps): from 15 s (20 atoms, 72 k-points) to 25 s (40 atoms, 36 k-points) on 16 vCPUs (AMD EPYC), summing to 57 s.", "r²SCAN+U single point with band energies, 3 runs (40 atoms, spin-polarised): from 22 s (32 k-points, bands at 11 k-points) to 56 s (128 k-points, bands at 40 k-points) on 16 vCPUs (AMD EPYC), summing to 1.8 min.", "r²SCAN+U+SOC single point with band energies (40 atoms, 32 k-points, bands at 11 k-points): 94 s on 16 vCPUs (AMD EPYC).", "Together these used 1.7 vCPU-hours."]}}